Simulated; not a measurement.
{"property": "formation energy and charge levels of a defect in a 2D semiconductor or insulator", "host": "monolayer ZrSe₂ (1T)", "formula": "ZrSe2", "defect": "an adatom of Cr", "symbol": "Cr_ad", "series": ["Adatoms on monolayer ZrSe₂, with what is put in changing", "Monolayers with Cr as an adatom, with the host changing"], "method": "Plane-wave PAW DFT in our DFT code, on a free-standing monolayer that repeats only in its plane, with no symmetry and no vibrations. r²SCAN+rVV10 made 107 rough relaxations in a cell of 36 sites at one k-point, from different sites, remade bonds, random moves and net spins, and from the lowest neutral shapes among 120 relaxations in a learned potential. The search had no starts from the learned potential PET-MAD. In 3,051 other cases its starts gave a neutral form over 0.1 eV (4% of a typical gap) below the other first starts' in 1.0%, and such a form of another defect in 2.4%. That test covered only neutral states. r²SCAN+rVV10 relaxed the lowest few at each charge in the main cell of 108 sites at Γ, and HSE06, which has no dispersion here, relaxed the lowest few of those, and each charge's shape at the next. r²SCAN+rVV10 also tried HSE06's lowest. rev-vdW-DF2 relaxed only r²SCAN+rVV10's lowest, or failing that HSE06's. Each of these three functionals has its own lattice, which is held. Forces were brought under 0.025 eV/Å. The charges from −2 to +2 were tried. The screened hybrid is a single point on HSE06's structure. It is r²SCAN with a share of exact exchange that follows the sheet's calculated screening, from 7% at short range to 100% at long range. Spin–orbit coupling is only in the values that name it, which are single points with any moment along the normal. Each listed charge's lowest state in the main cell was tested by our DFT code's search for lower electronic states. A charged cell is corrected to a lone defect by our own form of the dielectric-slab correction (after Komsa and others, Phys. Rev. X 4, 031044), with r²SCAN+rVV10's static polarisabilities and the far atoms' potentials.", "lab_check_and_known_error": "This kind missed its lab check for levels, sites and ionisation energies, and passed it for the type of doping. The levels were measured by tunnelling in Mo and W dichalcogenides on substrates, while these sheets are free, and are themselves uncertain by 0.1 to 0.35 eV. With spin–orbit shifts added, HSE06's one-electron levels missed 21 measured depths by 0.30 eV on average (14% of the gap, against a mark of 10%), mostly by being shallower, and ordered 87% of clearly different pairs rightly. Its charge transition levels missed 12 by 0.29 eV (15%), the screened hybrid's by 0.27 (14%), and both ordered only 55% rightly. HSE06 had the measured type of doping in 24 of 26 cases, and the site, shape or spin in 10 of 14, some of them measured on thicker crystals, and two hosts' ionisation energies missed by 3% on average. Before doubtful measurements were set aside those were 25 of 29, 10 of 15 and, for three hosts, 6%. No formation energy was checked against a measurement. In r²SCAN+rVV10, and mostly in Mo and W dichalcogenides, a cell about twice as large moved formation energies and levels by 0.02 eV on average (under 1% of the mean energy or gap), though a shallow carrier's can move by 0.2. In that functional VASP repeated 49 formation energies to 0.02 eV on average (0.7% of their mean size), and 99 levels to under 0.01 eV (0.3% of the gap). In 59 cases from across this kind, a search with three times the starts found an HSE06 state that was over 0.1 eV lower (4% of a typical gap) at 10 of 195 charges, by up to 0.85 eV, though at none in a Mo or W dichalcogenide.", "definitions": "A defect counts as named while its guests stay near their sites and no other atom leaves its own by most of a bond. Other defects of the same atoms, such as swaps, weren't searched in full. Charge transition levels are thermodynamic, between the lowest shapes and spins found at each charge, and include the weakly screened energy of charging a sheet in vacuum. Of the band gaps, only the screened hybrid's and G₀W₀'s have that energy too, so a level just beyond another method's edge (a negative depth) can be inside a free sheet's gap. The screened hybrid's depths can be a few tenths of an eV too large, as its gap is mostly wider than G₀W₀'s and lacks spin–orbit coupling. A substrate or a dielectric would narrow the gap, and make donors and acceptors shallower. A carrier spreads over the cell if its mean weight on the outer half of the atoms is over 60% of that on all. A charge that is only such a carrier isn't counted, and a method that doesn't hold a charge has no value for its levels. A defect that is positive at mid-gap acts as a donor, and one that is negative as an acceptor, while a neutral one may still be a deep trap. There two charges are given where a level lies within 0.1 eV, and a neutral defect's spread carrier counts as given up. The screening length is 2π times the in-plane polarisability. One-electron levels are Kohn–Sham eigenvalues above that method's valence band, aligned by the far atoms with no charge correction. They're among the ten bands on either side of the last filled one, less those that spread over the cell. Without spin or spin–orbit coupling each holds two electrons. HSE06's solid reservoirs have r²SCAN+rVV10's cells, which are scaled to its own minimum unless they hold layers, chains or molecules. In a limit that is rich in one of the host's elements, the monolayer sets the other's, and no further compound is considered. A method in which the monolayer is unstable against its elements has no such limits. Heights count from the bent sheet, and nearest atoms are in Å from the defect's middle, with z along the normal. Moments are Hirshfeld's. A small v is a vacancy.", "notes": ["The functionals differ over magnetic metals, and HSE06 suits them least, so formation energies from metallic Cr are less sure, though the levels don't rest on that. In HSE06, r²SCAN+rVV10 and rev-vdW-DF2 that metal has 3.2, 2.4 and 0.7 μB, and a cohesion of 2.8, 3.7 and 4.3 eV an atom.", "Cr_ad(0) has another spin within 0.05 eV in HSE06, so its spin is undecided.", "Cr_ad(-1) has opposed moments in HSE06, which favours them, so it may be a broken-symmetry stand-in for the true spin state.", "Cr_ad(-2) has opposed moments in HSE06, which favours them, so it may be a broken-symmetry stand-in for the true spin state. Its largest moment is 4.1 μB there, and 3.9 in r²SCAN+rVV10.", "In HSE06 the charge +2 is stable over less than 0.15 eV, which is within the method's error.", "In the screened hybrid the charge -2 is stable over less than 0.15 eV, which is within the method's error."], "host_values": {"lattice_constants_Å": {"HSE06": [3.792], "r²SCAN+rVV10": [3.793], "rev-vdW-DF2": [3.777]}, "bonds_in_HSE06_Å": {"Zr–Se": [2.69]}, "band_gap_eV": {"HSE06": 1.21, "screened hybrid": 1.82, "r²SCAN+rVV10": 0.84, "rev-vdW-DF2": 0.46, "r²SCAN+rVV10 with spin–orbit coupling": 0.69, "G₀W₀ from r²SCAN, on HSE06's structure": 1.74}, "valence_band_from_the_vacuum_eV": {"HSE06": -6.18, "screened hybrid": -6.5, "r²SCAN+rVV10": -5.99, "rev-vdW-DF2": -5.76, "r²SCAN+rVV10 with spin–orbit coupling": -5.83}, "static_screening_length_in_r²SCAN+rVV10_Å": 169.1, "carriers_trapped_by_the_perfect_sheet": {"about": "In the same cells and methods, the sheet with no defect was searched for a pair of holes or of electrons that traps itself, from joined atoms and broken bonds, and in HSE06 for a single carrier, from a few distortions. A positive depth means that they are lower trapped than in the band, and a negative one that the state is metastable. No barrier to trapping was calculated, and none of this was checked against a measurement.", "states": [{"carriers": "two holes", "structure_in_HSE06": "Of the host's atoms, these have drawn together: Se–Se from 3.79 to 2.39 Å. Of the host's atoms, these have drawn apart: Se–Zr from 2.69 to 3.69 Å (×2). The sheet bends by 0.3 Å across the cell.", "transition": "(+2/0)", "above_the_valence_band_eV": {"HSE06": -0.48, "screened hybrid": -0.25, "r²SCAN+rVV10": -0.73}}]}, "formation_energy_eV_per_formula_unit": {"HSE06": -4.71, "r²SCAN+rVV10": -4.49, "rev-vdW-DF2": -3.9}}, "formation_energy_when_neutral_eV": {"caution": "Some of these results are doubtful; see the notes after them.", "from bcc Cr": {"HSE06": 0.79, "r²SCAN+rVV10": 1.14, "rev-vdW-DF2": 1.51}, "notes_on_the_results": {"caution": ["In r²SCAN+rVV10 and rev-vdW-DF2 a carrier spreads over the cell, unlike in HSE06."]}}, "energy_released_as_the_free_neutral_atom_joins_the_sheet_eV": {"HSE06": 2.02, "r²SCAN+rVV10": 2.61, "rev-vdW-DF2": 2.83}, "charge_with_the_Fermi_level_at_mid_gap": {"HSE06": "+1", "screened hybrid": "+1", "r²SCAN+rVV10": "+1", "rev-vdW-DF2": "+1"}, "charges_stable_within_the_gap": {"HSE06": [2, 1, 0], "screened hybrid": [2, 1, 0, -1, -2]}, "charge_transition_levels": [{"transition": "(+2/+1)", "from_the_vacuum_eV": {"HSE06": -6.09, "screened hybrid": -6.14, "r²SCAN+rVV10": -6.09, "rev-vdW-DF2": -5.96, "r²SCAN+rVV10 with spin–orbit coupling": -6.05}, "above_the_valence_band_eV": {"HSE06": 0.09, "screened hybrid": 0.36, "r²SCAN+rVV10": -0.1, "rev-vdW-DF2": -0.19, "r²SCAN+rVV10 with spin–orbit coupling": -0.22}, "below_the_conduction_band_eV": {"HSE06": 1.12, "screened hybrid": 1.47, "r²SCAN+rVV10": 0.94, "rev-vdW-DF2": 0.65, "r²SCAN+rVV10 with spin–orbit coupling": 0.91}}, {"transition": "(+1/0)", "caution": "Some of these results are doubtful; see the notes after them.", "from_the_vacuum_eV": {"HSE06": -5.21, "screened hybrid": -5.25, "r²SCAN+rVV10": -5.35, "rev-vdW-DF2": -5.5, "r²SCAN+rVV10 with spin–orbit coupling": -5.34}, "above_the_valence_band_eV": {"HSE06": 0.97, "screened hybrid": 1.25, "r²SCAN+rVV10": 0.64, "rev-vdW-DF2": 0.26, "r²SCAN+rVV10 with spin–orbit coupling": 0.49}, "below_the_conduction_band_eV": {"HSE06": 0.24, "screened hybrid": 0.58, "r²SCAN+rVV10": 0.2, "rev-vdW-DF2": 0.2, "r²SCAN+rVV10 with spin–orbit coupling": 0.2}, "notes_on_the_results": {"caution": ["In r²SCAN+rVV10, rev-vdW-DF2 and r²SCAN+rVV10 with spin–orbit coupling a carrier spreads over the cell, unlike in HSE06."]}}, {"transition": "(0/-1)", "caution": "Some of these results are doubtful; see the notes after them.", "from_the_vacuum_eV": {"HSE06": -4.96, "screened hybrid": -5.0}, "above_the_valence_band_eV": {"HSE06": 1.22, "screened hybrid": 1.5}, "below_the_conduction_band_eV": {"HSE06": -0.01, "screened hybrid": 0.32}, "notes_on_the_results": {"caution": ["The defect overlaps its images, so this value depends on the cell's size."]}}, {"transition": "(-1/-2)", "caution": "Some of these results are doubtful; see the notes after them.", "from_the_vacuum_eV": {"HSE06": -4.69, "screened hybrid": -4.74}, "above_the_valence_band_eV": {"HSE06": 1.49, "screened hybrid": 1.76}, "below_the_conduction_band_eV": {"HSE06": -0.28, "screened hybrid": 0.06}, "notes_on_the_results": {"caution": ["The defect overlaps its images, so this value depends on the cell's size."]}}], "agreement_of_the_methods": "HSE06, r²SCAN+rVV10 and rev-vdW-DF2 agree on the sign of the formation energy from the elements, and span 0.72 eV, or 48% of the largest. HSE06, screened hybrid, r²SCAN+rVV10 and rev-vdW-DF2 agree on its charge at mid-gap. From the vacuum, the 4 functionals' (+2/+1) levels span 0.18 eV, or 15% of HSE06's gap. From the vacuum, the 4 functionals' (+1/0) levels span 0.29 eV, or 24% of HSE06's gap. From the vacuum, the 2 functionals' (0/-1) levels span 0.04 eV, or 3% of HSE06's gap. From the vacuum, the 2 functionals' (-1/-2) levels span 0.05 eV, or 4% of HSE06's gap.", "states": [{"charge": 2, "method": "HSE06", "net_spin_μB": 4, "structure": "One Cr lies 1.08 Å beyond the sheet's outer plane of atoms, in line with a site of Se on the sheet's far side along the normal, with 3 Se at 2.43 and 2.46 (×2) Å and 3 Zr at 3.52, 3.56 and 3.58 Å.", "largest_moments_μB": ["Cr 3.82"], "Bader_charges_e": ["Cr +1.13"], "one_electron_levels_in_the_gap_eV": {"HSE06": ["1.00: up, empty, 48% on Cr, 32% on Se, 20% on Zr"], "r²SCAN+rVV10 with spin–orbit coupling": ["0.03: filled", "0.28: empty"]}, "charge_correction_eV": 1.82, "nearest_atoms": ["Cr 0.00 0.00 2.59", "Se 1.90 1.08 1.53", "Se 0.06 -2.22 1.54", "Se -1.92 1.15 1.55", "Zr -1.94 -1.12 -0.13", "Zr 0.00 2.27 -0.16", "Zr 1.98 -1.14 -0.17"], "next_states_found": [{"higher_by_eV": {"HSE06": 0.11}, "net_spin_μB": 4, "structure": "One Cr lies 1.26 Å beyond the sheet's outer plane of atoms, in line with a site of Zr along the normal, with 3 Se at 2.44 and 2.50 (×2) Å and 1 Zr at 3.14 Å. The sheet bends by 0.2 Å across the cell."}]}, {"charge": 1, "method": "HSE06", "net_spin_μB": 5, "structure": "One Cr lies 0.96 Å beyond the sheet's outer plane of atoms, in line with a site of Se on the sheet's far side along the normal, with 3 Se at 2.49 Å and 3 Zr at 3.35 Å.", "largest_moments_μB": ["Cr 4.26", "Zr 0.08", "Zr 0.08", "Se 0.08", "Se 0.08", "Zr 0.08", "Se 0.08"], "Bader_charges_e": ["Cr +0.86"], "one_electron_levels_in_the_gap_eV": {"HSE06": ["0.11 (×2): up, filled, 74% on Se, 18% on Cr, 8% on Zr"], "r²SCAN+rVV10 with spin–orbit coupling": ["0.01: filled", "0.14: filled"]}, "charge_correction_eV": 0.49, "nearest_atoms": ["Cr 0.00 0.00 2.59", "Se 2.00 1.16 1.67", "Se 0.00 -2.31 1.67", "Se -2.01 1.16 1.67", "Zr 1.93 -1.12 0.09", "Zr 0.00 2.23 0.09", "Zr -1.93 -1.11 0.08", "Se 0.00 0.00 -1.40"], "next_states_found": [{"higher_by_eV": {"HSE06": 0.14}, "net_spin_μB": 5, "structure": "One Cr lies 1.35 Å beyond the sheet's outer plane of atoms, in line with a site of Zr along the normal, with 3 Se at 2.58 Å and 1 Zr at 3.05 Å."}]}, {"charge": 0, "method": "HSE06", "net_spin_μB": 4, "structure": "One Cr lies 0.90 Å beyond the sheet's outer plane of atoms, in line with a site of Se on the sheet's far side along the normal, with 3 Se at 2.47 Å and 3 Zr at 3.29 (×2) and 3.31 Å.", "largest_moments_μB": ["Cr 4.21", "Se 0.08", "Se 0.07", "Se 0.07", "Zr 0.05", "Zr 0.05", "Zr -0.05"], "Bader_charges_e": ["Cr +0.83"], "one_electron_levels_in_the_gap_eV": {"HSE06": ["0.99: down, filled, 63% on Zr, 35% on Se"], "r²SCAN+rVV10 with spin–orbit coupling": ["0.13: filled"]}, "nearest_atoms": ["Cr 0.00 0.00 2.54", "Se 2.02 1.15 1.69", "Se -2.02 1.15 1.68", "Se 0.00 -2.33 1.69", "Zr 0.00 2.21 0.10", "Zr 1.93 -1.12 0.10", "Zr -1.93 -1.12 0.09", "Se 0.00 -0.01 -1.41"], "next_states_found": [{"higher_by_eV": {"HSE06": 0.04}, "net_spin_μB": 6, "structure": "One Cr lies 0.92 Å beyond the sheet's outer plane of atoms, in line with a site of Se on the sheet's far side along the normal, with 3 Se at 2.48 Å and 3 Zr at 3.32 Å."}, {"higher_by_eV": {"HSE06": 0.18}, "net_spin_μB": 6, "structure": "One Cr lies 1.34 Å beyond the sheet's outer plane of atoms, in line with a site of Zr along the normal, with 3 Se at 2.58 Å and 1 Zr at 3.04 Å."}]}, {"charge": -1, "method": "HSE06", "net_spin_μB": 3, "structure": "One Cr lies 0.87 Å beyond the sheet's outer plane of atoms, in line with a site of Se on the sheet's far side along the normal, with 3 Se at 2.47 Å and 3 Zr at 3.25 (×2) and 3.27 Å.", "largest_moments_μB": ["Cr 4.16", "Zr -0.13", "Zr -0.09", "Zr -0.09", "Se 0.06", "Zr -0.06", "Zr -0.06"], "Bader_charges_e": ["Cr +0.81"], "one_electron_levels_in_the_gap_eV": {"HSE06": ["0.96 (×2): down, filled, 62% on Zr, 35% on Se"]}, "charge_correction_eV": 0.32, "nearest_atoms": ["Cr 0.00 0.00 2.53", "Se -2.01 1.16 1.72", "Se 0.02 -2.33 1.72", "Se 2.03 1.15 1.73", "Zr 0.01 2.20 0.13", "Zr -1.90 -1.10 0.12", "Zr 1.92 -1.11 0.13", "Se 0.01 0.00 -1.41"]}, {"charge": -2, "method": "HSE06", "net_spin_μB": 2, "structure": "One Cr lies 0.83 Å beyond the sheet's outer plane of atoms, in line with a site of Se on the sheet's far side along the normal, with 3 Se at 2.45 Å and 3 Zr at 3.20 Å.", "largest_moments_μB": ["Cr 4.06", "Zr -0.18", "Zr -0.18", "Zr -0.18", "Zr -0.16", "Zr -0.16", "Zr -0.16"], "Bader_charges_e": ["Cr +0.77"], "one_electron_levels_in_the_gap_eV": {"HSE06": ["0.85: down, filled, 61% on Zr, 35% on Se", "0.91 (×2): down, filled, 63% on Zr, 34% on Se"], "r²SCAN+rVV10 with spin–orbit coupling": ["0.13: filled", "0.56 (×3): filled"]}, "charge_correction_eV": 1.48, "nearest_atoms": ["Cr 0.00 0.00 2.49", "Se 2.02 1.17 1.75", "Se 0.00 -2.33 1.75", "Se -2.02 1.17 1.75", "Zr 0.00 2.17 0.14", "Zr 1.88 -1.09 0.14", "Zr -1.88 -1.09 0.14", "Se 0.00 0.00 -1.43"]}], "lowest_neutral_shapes_of_the_search": [{"method": "r²SCAN+rVV10, roughly, in the small cell", "above_the_lowest_eV": 0.0, "net_spin_μB": 4, "structure": "One Cr lies 0.78 Å beyond the sheet's outer plane of atoms, in line with a site of Se on the sheet's far side along the normal, with 3 Se at 2.42 (×2) and 2.44 Å and 3 Zr at 3.17 and 3.25 (×2) Å."}, {"method": "r²SCAN+rVV10, roughly, in the small cell", "above_the_lowest_eV": 0.29, "net_spin_μB": 4, "structure": "One Cr lies 1.19 Å beyond the sheet's outer plane of atoms, in line with a site of Zr along the normal, with 3 Se at 2.52 Å and 1 Zr at 2.87 Å."}, {"method": "r²SCAN+rVV10, roughly, in the small cell", "above_the_lowest_eV": 1.31, "net_spin_μB": 0, "structure": "One Cr lies 0.43 Å beyond the sheet's outer plane of atoms, in line with a site of Se on the sheet's far side along the normal, with 3 Se at 2.34 Å and 3 Zr at 2.84 Å."}, {"method": "r²SCAN+rVV10, roughly, in the small cell", "above_the_lowest_eV": 2.07, "net_spin_μB": 0, "structure": "One Cr lies 0.66 Å beyond the sheet's outer plane of atoms, in line with a site of Zr along the normal, with 1 Zr at 2.35 Å and 3 Se at 2.35 Å."}], "run_times": ["r²SCAN+rVV10 single point in our DFT code (36 atoms): 15 s on 4 vCPUs (AMD EPYC).", "r²SCAN+rVV10 rough relaxations of the search, up to eight in turn, in our DFT code, 18 runs (37 atoms): 163 to 1,882 s each on 4 vCPUs (AMD EPYC 9755).", "relaxations with a learned potential, and not DFT (37 atoms): 2 s on one shared H100.", "r²SCAN+rVV10 single point in our DFT code, 6 runs (108 to 109 atoms): 42 to 653 s each on 16 vCPUs (AMD EPYC, AMD EPYC 9755, Intel Xeon 6975P-C).", "r²SCAN+rVV10 relaxation in our DFT code, 12 runs (109 atoms): 309 to 692 s each on 16 vCPUs (AMD EPYC 9755, Intel Xeon 6975P-C).", "HSE06 single point in our DFT code (108 atoms): 16 s on one H200.", "HSE06 relaxation in our DFT code, 14 runs (109 atoms): 20 to 57 s each on one H100.", "HSE06 search for a lower electronic state in our DFT code, 5 runs (109 atoms): 49 to 97 s each on one H100.", "r²SCAN+rVV10 search for a lower electronic state in our DFT code, 4 runs (109 atoms): 605 to 1,064 s each on 16 vCPUs (AMD EPYC 9755).", "screened hybrid single point in our DFT code (108 atoms): 32 s on one H200.", "screened hybrid single point with a search for a lower electronic state in our DFT code, 5 runs (109 atoms): 122 to 205 s each on one H100.", "rev-vdW-DF2 single point in our DFT code (108 atoms): 57 s on 16 vCPUs (AMD EPYC).", "rev-vdW-DF2 relaxation with a search for a lower electronic state in our DFT code, 5 runs (109 atoms): 370 to 576 s each on 16 vCPUs (AMD EPYC 9755).", "r²SCAN+rVV10 spin–orbit single point in our DFT code (108 atoms): 15 s on one H200.", "r²SCAN+rVV10 spin–orbit single point with a search for a lower electronic state in our DFT code, 4 runs (109 atoms): 42 to 64 s each on one H100."]}